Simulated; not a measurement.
{"formula": "VCrC", "space_group": "P2_12_12", "property": "magnetic ground state among collinear orders", "method": {"name": "r²SCAN", "program": "dft", "known_error": "On metals of V to Ni other than oxides and halides in our tests, it told rightly whether a magnet has a net moment or is an antiferromagnet in 82 of 96, made strong magnets' net moments 14% too large on average, and gave moments to 13 of 22 that have no magnetic order. Its competing phases and elements may have used any of our builds. Put on one zero, their energies agreed within 0.13 meV per atom in nine of ten, but about one magnetic run in fifty ended in another state."}, "notes": ["The moments are spins alone, and a site's is that within a sphere whose radius is about 0.4 of its atom's shortest bond.", "A label such as C1 counts that element's sites, in the structure's order.", "r²SCAN puts the magnetic metals Cr, Fe and Co too low in energy beside many of their compounds, so one that has been made can seem unstable, most of all where that element is among its competing phases.", "Plain r²SCAN's moments in the antiferromagnetic metals that we tested were about right where the measured ones are large, but 1 to 2 μB too high where those are about 2 μB or less. Plain r²SCAN also gives moments, small or large, to many metals that have no magnetic order."], "caution": "Some of these results are doubtful; see the notes after them.", "values": {"magnetic_order": "antiferromagnetic", "kind_of_order_is_decided_in_this_method": false, "net_moment_μB_per_formula_unit": 0.0, "site_moments_μB": {"V": [0.22, -0.22, 0.07, -0.07], "Cr": [0.71, -0.71, 0.67, -0.67], "C1": [0.05, -0.05, 0.02, -0.02]}, "list_of_orders": [{"order": "the ground state's order (spins opposed in 2/3 of the Cr–Cr pairs at 2.76 Å, half at 2.88 Å and all at 5.64 Å)", "energy_meV_per_magnetic_atom": -1.9}, {"order": "spins opposed in 2/3 of the Cr–Cr pairs at 2.76 Å, half at 2.88 Å and none at 5.64 Å (0.5 μB on Cr)", "energy_meV_per_magnetic_atom": -1.8}, {"order": "spins opposed in all of the Cr–Cr pairs at 2.76 Å, none at 2.88 Å and none at 5.64 Å (0.4 μB on Cr)", "energy_meV_per_magnetic_atom": -1.0}, {"order": "spins opposed in all of the Cr–Cr pairs at 2.76 Å, none at 2.88 Å and all at 5.64 Å (0.3 μB on Cr)", "energy_meV_per_magnetic_atom": -0.7}, {"order": "no moments", "energy_meV_per_magnetic_atom": 0}]}, "structure": {"cell": {"a": 4.405, "b": 4.938, "c": 5.65}, "sites": [["V", "4c", 0.2324, 0.1768, 0.1405], ["Cr", "4c", 0.2437, 0.6739, 0.3669], ["C", "2a", 0, 0, 0.8712], ["C", "2b", 0, 0.5, 0.6179]], "relaxed_in": "r²SCAN", "starting_structure": "a calculated one from the Materials Project"}, "ground_state": {"method": "r²SCAN", "program": "dft", "energy_above_hull_meV_per_atom": 128}, "notes_on_the_results": {"notes": ["By their coarse meshes of k-points, the list's energies can be several meV off.", "The magnetic order is undecided, since the lowest states are too close to rank with confidence. The values are for one of them. Spins are opposed in all of the Cr–Cr pairs at 2.75 Å and in half at 2.77 Å. DFT often gives a metal weak moments that the real one lacks, so this one's may not be real.", "This is the lowest state found from 20 collinear starts. The list's distances and energies, per Cr, are from rougher runs with fewer k-points, on the structure relaxed from parallel spins. With the two compared states relaxed and with the full k-points, this state lies 3.3 meV per Cr below the state without moments. The list leaves out further states, from −0.7 up."]}}